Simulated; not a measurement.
{"material": "amorphous Al₆₁Si₂₆Ta₁₃ oxide", "nominal_atomic_percent": {"Al": 22.1, "O": 63.77, "Si": 9.42, "Ta": 4.71}, "how_its_cells_were_made": "The learned potential PET-MAD-S 1.6 cooled 6 melts of about 99 atoms (starting temperature 3700 to 4400 K) at 81 to 96 K/ps, with its pressure corrected to DFT's, to 45% of their starting temperature, and then to 300 K in a few ps. VASP, in r²SCAN+rVV10 without spin, then relaxed each glass's atoms and volume at 0 K. Springs kept the hot anions from pairing. So fast a quench leaves more disorder than a real glass has, and the composition may really crystallise or unmix.", "cell": "Number 4 of 6. One cell's values scatter about the glass's.", "atoms_in_the_cell": {"Al": 21, "O": 62, "Si": 9, "Ta": 5}, "structure": {"method": "A learned potential's quench, last relaxed in r²SCAN+rVV10 by our DFT code.", "cubic_cell_side_angstrom": 10.586, "positions_angstrom": {"Al": [[6.94, 7.19, 8.93], [1.47, 5.31, 8.67], [8.82, 8.23, 4.74], [1.87, 8.12, 0.2], [9.17, 1.5, 2.8], [2.53, 5.71, 4.79], [5.12, 6.49, 4.15], [8.42, 9.0, 1.81], [6.43, 1.59, 8.44], [6.07, 9.06, 3.06], [7.6, 0.83, 0.76], [3.13, 7.96, 2.66], [4.67, 1.64, 10.47], [4.89, 1.73, 5.56], [3.55, 0.21, 1.87], [1.96, 0.0, 9.6], [0.7, 9.81, 2.0], [3.33, 2.81, 8.05], [1.53, 2.2, 2.51], [9.98, 2.98, 4.96], [4.38, 5.9, 7.38]], "O": [[2.38, 5.18, 10.17], [9.22, 2.02, 0.97], [0.01, 2.43, 3.33], [9.81, 3.32, 6.75], [4.2, 4.46, 8.48], [2.77, 2.44, 3.71], [3.43, 6.38, 3.4], [3.96, 3.17, 0.19], [6.14, 7.83, 10.34], [6.58, 5.62, 4.27], [1.02, 1.91, 5.81], [9.86, 4.67, 0.53], [2.2, 1.37, 8.42], [2.61, 6.54, 7.83], [7.42, 1.76, 2.36], [2.52, 8.9, 9.13], [8.05, 9.27, 5.95], [7.3, 0.02, 8.06], [1.47, 8.21, 2.1], [8.87, 6.63, 5.29], [5.59, 7.32, 2.32], [0.26, 0.11, 8.69], [2.59, 8.82, 4.54], [6.39, 1.35, 10.25], [7.93, 5.7, 9.34], [6.44, 0.14, 4.1], [7.58, 2.93, 8.56], [4.14, 0.17, 5.43], [4.22, 9.42, 2.65], [4.92, 1.3, 1.96], [1.22, 6.74, 5.14], [9.61, 10.32, 2.31], [8.83, 1.46, 4.65], [4.96, 5.58, 0.29], [1.88, 0.45, 2.43], [4.11, 5.75, 5.65], [3.55, 2.69, 6.23], [10.27, 5.42, 8.5], [7.81, 8.43, 3.36], [1.21, 8.7, 6.83], [7.61, 4.84, 6.57], [5.53, 2.56, 4.19], [5.21, 8.29, 4.66], [1.71, 3.66, 7.92], [6.34, 1.62, 6.55], [8.86, 4.17, 4.36], [3.39, 0.4, 0.11], [4.69, 1.82, 8.61], [8.67, 10.35, 10.34], [9.07, 7.61, 0.94], [0.72, 7.06, 9.97], [1.62, 4.25, 5.04], [1.15, 2.75, 0.9], [3.54, 7.69, 0.81], [10.16, 2.81, 9.28], [6.93, 9.9, 1.57], [8.6, 8.07, 8.75], [9.34, 0.84, 7.09], [5.77, 6.78, 7.78], [1.04, 9.74, 0.28], [10.44, 8.94, 4.53], [3.82, 8.59, 6.85]], "Si": [[1.14, 8.3, 5.23], [5.12, 7.13, 0.76], [6.04, 1.48, 3.15], [2.27, 2.8, 5.18], [4.01, 9.19, 5.35], [2.5, 8.19, 7.69], [3.87, 4.63, 10.17], [10.27, 3.07, 0.33], [7.97, 5.34, 5.0]], "Ta": [[0.42, 1.93, 7.76], [8.62, 4.3, 7.98], [7.79, 0.49, 5.9], [8.99, 9.94, 8.62], [9.59, 6.35, 10.26]]}}, "density": {"method": "The volume that VASP's r²SCAN+rVV10 gave after the learned potential's quench.", "known_error": "It was 4% from the measured density (root mean square) in 45 oxide glasses and dense films.", "g_per_cm3": 3.8}, "thermal_conductivity": {"method": "Calculated by the harmonic theory of Allen and Feldman, in r²SCAN+rVV10 without spin, by our plane-wave PAW DFT code. That relaxed the cell's atoms again at its volume, to 0.003 eV/Å, and found its force constants by perturbation theory, at 500 eV and Γ. They were interpolated to 4×4×4 wavevectors, with the long-ranged forces of the Born charges. A mode's diffusivity sums its couplings to the others by the heat flux, and we gave that sum's delta function a Gaussian's standard deviation of 1.5 meV, which is four spacings of the lower half of the modes. The modes have Bose–Einstein statistics, and the structure is frozen at every temperature. Anharmonicity, the long free paths of sound waves, any electrons' heat and a film's interfaces are left out.", "known_error": "It usually reads low, and it failed its check on films. For about 55 bulk oxide glasses at room temperature, it gave a median 0.8 of the measured value, and 0.65 to 1.1 for eight in ten. About a quarter of those were measured as diffusivities, which we multiplied by our own heat capacities. For 19 oxide and nitride films the median was 0.8 too, but that range was 0.5 to 1.6, and it predicted the changes between one laboratory's films no better than assuming none. In–Zn and In–Ga–Zn oxides read 0.45 to 0.75, and no oxide of Hf or Zr could be checked. Other temperatures are nearly unchecked, and the cold values can be much lower still, as Si₃N₄'s was at 100 K.", "at_300_k_w_per_m_k": 0.949, "along_x_y_and_z_at_300_k_w_per_m_k": [0.98, 0.906, 0.962], "by_temperature_w_per_m_k": {"100 K": 0.395, "150 K": 0.596, "200 K": 0.749, "250 K": 0.863, "300 K": 0.949, "400 K": 1.06, "500 K": 1.13, "600 K": 1.17}}, "dielectric_response": {"method": "Perturbation theory in r²SCAN+rVV10 by our DFT code, on a shifted 2×2×2 mesh, with the ions' part from the harmonic modes at Γ. One soft mode can dominate that part in a cell.", "known_error": "These weren't themselves checked against measurements. In 356 oxide cells both constants were a median 2% above those of a method in VASP, whose static constant erred by about 25% against measured oxides. That one was 1.6 to 1.8 times too high for five of nine films with much La or Zr, and only 0.4 to 0.6 of the four highest measured constants, those of Nb₂O₅, SrTa₂O₆, LaLuO₃ and a bismuth borate.", "electronic_dielectric_constant": 2.83, "static_dielectric_constant": 8.02, "mean_born_charges_e": {"Al": 2.88, "O": -1.83, "Si": 3.22, "Ta": 4.81}}, "run_times": ["r²SCAN+rVV10 relaxation, perturbation theory with a field and Allen–Feldman sums in our DFT code (97 atoms): 371 s on 16 vCPUs (AMD EPYC)."]}